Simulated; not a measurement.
{"formula": "Rb2GeTeS2", "space_group": "C2/m", "property": "orbital make-up of the electronic states", "method": {"name": "r²SCAN+rVV10, with Löwdin's projections of the states", "program": "our DFT code", "known_error": "In our tests on 61 crystals, our DFT code and VASP agreed within 0.05 eV on a centre and 1 point on a share nine times in ten, but another choice of orbitals often changes a share by 10 to 60% of itself, and typically moves a centre by 0.1 eV, or by 0.3 for an early metal's d and 0.7 for a metal's p."}, "notes": ["Our DFT code projects the states on free atoms' orbitals, made orthogonal by Löwdin's method, and our own script averages over energy, so counts and shares are approximate.", "A shell's centre is the mean energy of the middle 80% of its filled states, over all its element's atoms, and its marks are the means around their 10% and 90% points. Its count includes its share of the bonds, so a formally empty shell has one too.", "Energies are from the valence-band top, and states are counted down to −17 eV. A shell may have gaps between its marks, so its centre is a mean and needn't be a level. Weight in a distant band can pull a mark far out, and the centre too.", "The shares of the highest filled and the lowest empty state are means over any states that are degenerate with them. Those within 0.3 eV can differ, since a flatter band nearby can outweigh that state.", "The rest of the states lies in shells that aren't named, such as most elements' outer s, or in no orbital, as between the atoms. Most metals' empty p shells aren't projected on, so their neighbours' counts and shares take in part of that weight.", "These states are calculated without spin–orbit coupling, which would split Rb 4p and Te 5p.", "The remaining notes are on the crystal's structure and ground state.", "The gap in r²SCAN+rVV10 is typically 20 to 30% too narrow, by our tests."], "values": {"filled_shells": {"Rb 4p": {"electrons_per_atom": 6.0, "centre_eV": -10.69, "lower_mark_eV": -10.9, "upper_mark_eV": -10.4}, "Ge 4s": {"electrons_per_atom": 1.2, "centre_eV": -9.69, "lower_mark_eV": -14.5, "upper_mark_eV": -6.3}, "Ge 4p": {"electrons_per_atom": 2.3, "centre_eV": null, "lower_mark_eV": null, "upper_mark_eV": -2.5}, "Te 5s": {"electrons_per_atom": 1.8, "centre_eV": -9.8, "lower_mark_eV": -11.0, "upper_mark_eV": -6.2}, "Te 5p": {"electrons_per_atom": 4.7, "centre_eV": -1.03, "lower_mark_eV": -3.6, "upper_mark_eV": -0.3}, "S 3p": {"electrons_per_atom": 4.8, "centre_eV": -2.27, "lower_mark_eV": -5.4, "upper_mark_eV": -0.9}}, "shares_within_0.3_eV_of_the_valence_band_top_percent": {"Te 5p": 86, "S 3p": 10, "Ge 4p": 1, "the rest": 3}, "shares_within_0.3_eV_of_the_conduction_band_bottom_percent": {"S 3p": 32, "Ge 4s": 29, "Te 5p": 16, "Ge 4p": 7, "the rest": 15}, "shares_of_the_highest_filled_state_percent": {"Te 5p": 90, "S 3p": 8, "the rest": 2}, "shares_of_the_lowest_empty_state_percent": {"S 3p": 31, "Ge 4s": 29, "Te 5p": 11, "Ge 4p": 8, "the rest": 20}}, "structure": {"cell": {"a": 13.689, "b": 7.109, "c": 10.054, "beta": 125.42}, "sites": [["Rb", "4i", 0.0725, 0, 0.3619], ["Rb", "4i", 0.2701, 0, 0.1462], ["Ge", "4i", 0.3832, 0, 0.8198], ["Te", "4i", 0.4012, 0, 0.5838], ["S", "4g", 0, 0.262, 0], ["S", "4i", 0.2082, 0, 0.7732]], "relaxed_in": "r²SCAN+rVV10", "starting_structure": "a calculated one from the Open Quantum Materials Database"}, "ground_state": {"method": "r²SCAN+rVV10", "program": "our DFT code", "energy_above_hull_meV_per_atom": 10, "magnetic_order": "none"}, "notes_on_the_results": {"notes": ["Part of Ge 4p lies far down, among the s bands, which pull its lower mark down to −12.7 eV, and can pull its centre too, which comes out at −5.74 eV, so neither is given as a value.", "The highest energy at which Rb 4p holds most of the states is −10.48 eV, and the next band begins 0.10 eV above that.", "The remaining notes are on the crystal's structure and ground state.", "The crystal's relaxation began in space group P-1 with 12 atoms in the primitive cell, and ended within 0.03 Å of the higher symmetry of space group C2/m."]}, "run_times": {"this_property": ["Our DFT code, r²SCAN+rVV10 single point with density of states (12 atoms, 60 k-points, 560-point k-mesh for the density of states): 33 s on 16 vCPUs (AMD EPYC)."]}}